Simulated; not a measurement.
{"formula": "Sc7Hf", "space_group": "Fm-3m", "property": "magnetic ground state among collinear orders", "method": {"name": "r²SCAN", "program": "dft", "known_error": "On metals with no moment on V to Ni or in an f shell in our tests, it told rightly whether a magnet has a net moment or is an antiferromagnet in 4 of 7, gave moments to 7 of 18 that have no magnetic order, and made weak magnets' moments several times too large. Its competing phases and elements may have used any of our builds. Put on one zero, their energies agreed within 0.13 meV per atom in nine of ten, but about one magnetic run in fifty ended in another state."}, "notes": ["The moments are spins alone, and a site's is that within a sphere whose radius is about 0.4 of its atom's shortest bond.", "A label such as Sc1 counts that element's sites, in the structure's order.", "The values with spin–orbit coupling rest on a further run, with no atom moved and the spins started along c. All the others leave it out."], "caution": "Some of these results are doubtful; see the notes after them.", "structure": {"cell": {"a": 9.228}, "sites": [["Sc", "4a", 0, 0, 0], ["Sc", "24d", 0, 0.25, 0.25], ["Hf", "4b", 0.5, 0.5, 0.5]], "relaxed_in": "r²SCAN", "starting_structure": "a calculated one from the Alexandria database"}, "values": {"magnetic_order": "ferromagnetic", "kind_of_order_is_decided_in_this_method": false, "net_moment_μB_per_formula_unit": 3.14, "magnetisation_T": 0.19, "site_moments_μB": {"Sc1": 0.46, "Sc2": 0.23, "Hf": 0.2}, "spin_polarisation_at_fermi_level_percent": -9, "with_spin_orbit": {"sizes_of_spin_moments_μB": {"Sc": {"from": 0.16, "to": 0.31}}, "net_spin_moment_μB_per_formula_unit": 2.16}, "without_it_on_the_same_k_points": {"sizes_of_spin_moments_μB": {"Sc": {"from": 0.18, "to": 0.35}}, "net_spin_moment_μB_per_formula_unit": 2.4}, "list_of_orders": [{"order": "parallel spins", "energy_meV_per_magnetic_atom": 0}, {"order": "no moments", "energy_meV_per_magnetic_atom": 1.6}]}, "ground_state": {"method": "r²SCAN", "program": "dft", "energy_above_hull_meV_per_atom": 113}, "notes_on_the_results": {"notes": ["By their coarse meshes of k-points, the list's energies can be several meV off.", "The polarisation is averaged over about 0.1 eV, and is negative since it favours the minority spin.", "The magnetic order is undecided, since the lowest states are too close to rank with confidence. One of them has no moments, and the values are for another. DFT often gives a metal weak moments that the real one lacks, so this one's may not be real.", "This is the lowest state found from seven collinear starts. The list's distances and energies, per Sc, are from rougher runs with fewer k-points, on the structure relaxed from parallel spins. With the full k-points, and relaxed only where that promised a gain, the best other state lies 1.6 meV per Sc higher."]}}